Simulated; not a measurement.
{"formula": "Ac2ScGaO6", "space_group": "Fm-3m", "property": "relaxed structure and formation energy", "method": {"name": "r²SCAN", "program": "dft", "known_error": "On oxides and halides in our tests, it missed measured formation enthalpies by 0.07 eV per atom and volumes by 1% on average."}, "notes": ["A learned potential took the relaxation's first steps, and DFT finished it. No distortion of lower symmetry was looked for, except any that an order of spins or orbitals brings, so the crystal may be unstable against one.", "The values with spin–orbit coupling rest on a further run, with no atom moved. All the others leave it out.", "The hull is built from a list of measured and predicted phases of these elements, in the same method. Most of those were relaxed by a learned potential and then loosely by DFT, which in a few left the potential's cell as it was.", "In our tests the cohesive energies of 22 transition metals missed by 0.4 eV per atom on average, and a compound carries its elements' errors in proportion.", "Our list of phases has no other structure of this formula, so none was compared.", "Actinium has no stable isotope, so this crystal is radioactive.", "The gap in r²SCAN is typically 20 to 30% too narrow, by our tests."], "values": {"formation_energy_eV_per_atom": -3.375, "energy_above_hull_meV_per_atom": 18, "cohesive_energy_eV_per_atom": 6.47, "band_gap_eV": 4.31, "gap_is_direct": false, "least_direct_gap_eV": 4.4, "density_g_per_cm3": 8.52, "volume_Å3_per_atom": 12.96, "magnetic_order": "none", "formation_energy_with_spin_orbit_eV_per_atom": -3.369, "band_gap_with_spin_orbit_eV": 4.32, "least_direct_gap_with_spin_orbit_eV": 4.35, "dimensions_of_bonding": 3, "is_polar": false, "nearest_neighbours_Å": {"Ga–O": 1.96, "Sc–O": 2.05, "Ac–O": 2.84}, "neighbours": {"Sc": "6 O at 2.05 Å [ScO₆ octahedron]", "Ga": "6 O at 1.96 Å [GaO₆ octahedron]", "Ac": "12 O at 2.84 Å [AcO₁₂ cuboctahedron]", "O": "1 Ga at 1.96 Å, 1 Sc at 2.05 Å (Ga–O–Sc 180°) and 4 Ac at 2.84 Å"}, "shortest_distances_of_other_pairs_Å": {"Sc–Ac": 3.48, "Ga–Ac": 3.48}, "lowest_mixture_of_other_formulas": [{"formula": "AcGaO3", "space_group": "Pm-3m", "share_of_atoms": 0.5, "formation_energy_eV_per_atom": -2.963, "structure_is_from": "the Materials Project"}, {"formula": "AcScO3", "space_group": "Pnma", "share_of_atoms": 0.5, "formation_energy_eV_per_atom": -3.823, "structure_is_by_analogy": true}], "energy_above_that_mixture_meV_per_atom": 18}, "structure": {"cell": {"a": 8.033}, "sites": [["Sc", "4a", 0, 0, 0], ["Ga", "4b", 0.5, 0.5, 0.5], ["Ac", "8c", 0.25, 0.25, 0.25], ["O", "24e", 0.2556, 0, 0]], "relaxed_in": "r²SCAN", "before_relaxation": {"source": "a calculated one from the Alexandria database", "space_group": "Fm-3m", "cell": {"a": 8.093}, "sites": [["Sc", "4a", 0, 0, 0], ["Ga", "4b", 0.5, 0.5, 0.5], ["Ac", "8c", 0.25, 0.25, 0.25], ["O", "24e", 0.2551, 0, 0]]}}, "notes_on_the_results": {"notes": ["Through its 6 O, Sc shares faces with 8 Ac, and corners with 6 Ga. Through its 6 O, Ga shares faces with 8 Ac, and corners with 6 Sc. Through its 12 O, Ac shares faces with 4 Sc, 4 Ga and 6 Ac, and corners with 12 Ac.", "The formation energy is relative to hcp Sc (ferromagnetic in r²SCAN, unlike the real metal; the moments lower that metal by about 40 meV per Sc atom), α-Ga, fcc Ac and O₂ molecules.", "No moments survive from a start with parallel spins.", "The band gap is indirect, from a point near k = (0.39, 0.39, 0) to Γ. The least direct gap lies at Γ. Here k is in the reciprocal axes of the conventional cell."]}, "run_times": {"relaxation_and_ground_state": ["The learned potential PET-MAD, first guess at the structure, which DFT may not use (10 atoms): 10 s on 4 vCPUs (Intel Xeon).", "r²SCAN single point, 3 runs (10 atoms): from 5 s (4×4×4 k-mesh) to 18 s (4×4×4 k-mesh, spin-polarised) on 4 vCPUs (Intel Xeon), summing to 33 s.", "r²SCAN relaxation (10 atoms, 4×4×4 k-mesh, 5 steps): 21 s on 4 vCPUs (Intel Xeon).", "r²SCAN single point with band energies, 2 runs (10 atoms, 4×4×4 k-mesh): 9 s (bands at 11 k-points) and 11 s (bands at 33 k-points) on 4 vCPUs (Intel Xeon).", "r²SCAN+SOC single point with band energies (10 atoms, 4×4×4 k-mesh, bands at 10 k-points): 57 s on 4 vCPUs (Intel Xeon).", "Together these used 9.4 vCPU-minutes."]}}